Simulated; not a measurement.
{"formula": "CuAs2O4", "space_group": "P4_2/mbc", "property": "relaxed structure and ground state", "method": {"name": "PBE+D3", "program": "dft", "in_general": "The crystal is relaxed with density functional theory in a plane-wave PAW code, using PBE+D3, with spin. That is PBE, a GGA functional, with the D3(BJ) correction for dispersion forces. DFT starts from a learned potential's guess (PET-MAD or PET-OMat) where that lies near the starting structure, and from the starting structure too where the guess goes far. A few collinear magnetic orders are tried wherever a moment survives, and the relaxation keeps the starting symmetry unless such an order lowers it. All this is at 0 K, for perfectly ordered crystals, without zero-point energy, spin–orbit coupling or a Hubbard U."}, "values": {"volume_Å3_per_atom": 15.16, "density_g_per_cm3": 4.34, "formation_energy_eV_per_atom": -0.965, "band_gap_eV": 0.97, "least_direct_gap_eV": 0.97, "magnetic_order": "antiferromagnetic", "net_spin_moment_μB_per_formula_unit": 0.0, "largest_atomic_spin_moment_μB": 0.62}, "structure": {"cell": {"a": 8.698, "c": 5.612}, "sites": [["Cu", "4d", 0, 0.5, 0.25], ["As", "8h", 0.1586, 0.2025, 0], ["O", "8g", 0.2034, 0.7034, 0.25], ["O", "8h", 0.1236, 0.4055, 0]], "relaxed_in": "PBE+D3", "starting_structure": "a measured one from the Crystallography Open Database", "before_relaxation": {"space_group": "P4_2/mbc", "cell": {"a": 8.592, "c": 5.573}, "sites": [["Cu", "4d", 0, 0.5, 0.25], ["As", "8h", 0.1613, 0.2008, 0], ["O", "8g", 0.2034, 0.7034, 0.25], ["O", "8h", 0.1246, 0.4029, 0]]}}, "measured": ["Measured at an unlisted temperature: a = 8.592 Å and c = 5.573 Å (Pertlik, Mineralogy and Petrology, 1975; COD 9009582). The relaxed volume is 3.2% larger. In the measured cell, the relaxed fractional coordinates put every atom within 0.03 Å of its measured place."], "notes_on_the_results": {"notes": ["Relaxed CuAs₂O₄: space group P4_2/mbc, 28 atoms in the primitive cell, 15.16 Å³ per atom, 4.34 g/cm³", "Neighbours: Cu has 6 O (4 at 1.95 and 2 at 2.50 Å). As has 3 O (1 at 1.79 and 2 at 1.85 Å) [AsO₃ trigonal pyramid]. O1 has 2 As at 1.85 Å (126° apart) and 1 Cu at 2.50 Å. O2 has 1 As at 1.79 Å and 2 Cu at 1.95 Å. The shortest Cu–Cu distance is 2.81 Å.", "Formation energy: −0.965 eV per atom, from fcc Cu (space group Fm-3m), grey As (space group R-3m) and O₂ molecules.", "Magnetism: antiferromagnetic, with no net moment. Spins are opposed in half of the Cu–Cu pairs at 2.81 Å. The spins form (001) layers 2.8 Å apart, two up and two down. The moments within atomic spheres, whose radii are about 0.4 of each atom's shortest bond and so grow with it, are Cu ±0.62; O2 ±0.14 and 0.00 μB.", "This is the lowest state found from 11 collinear starts. On the structure relaxed from parallel spins, rougher runs with fewer k-points give the states these energies in meV per Cu, by the share of Cu–Cu pairs that are opposed: this order (half at 2.80 Å and none at 6.14 Å), −0.1; half at 2.80 Å and half at 6.14 Å, −0.1; parallel, 0; half at 2.80 Å and all at 6.14 Å, +0.1; all at 2.80 Å and all at 6.14 Å, +5.2. With each relaxed and with the full k-points, this state lies 1.5 meV per Cu below parallel spins. The list leaves out further states, from +1.7 up.", "This order strains the crystal by up to 0.9% and shifts atoms by up to 0.03 Å, which is averaged out in the structure above.", "Band gap (PBE+D3): 0.97 eV, direct. That is in the zone of the magnetic cell, which is twice as large as the crystal's primitive cell and folds its bands."]}, "run_times": {"this_calculation": ["PBE+D3 single point, 10 runs: from 18 s (28 atoms, 24 k-points, light settings) to 3.1 min (56 atoms, 12 k-points, spin-polarised, light settings) on 4 vCPUs (Intel Xeon), summing to 10 min.", "PBE+D3 single point, 4 runs (spin-polarised): from 10 s (56 atoms, 16 k-points, light settings) to 26 s (28 atoms, 128 k-points) on 16 vCPUs, summing to 75 s.", "PBE+D3 relaxation, 6 runs (spin-polarised): from 23 s (28 atoms, 90 k-points, 2 steps) to 59 s (56 atoms, 36 k-points, 9 steps) on 16 vCPUs, summing to 3.4 min.", "PBE+D3 single point with band energies, 2 runs (56 atoms, 64 k-points, spin-polarised): 2.6 min (bands at 39 k-points) and 3.3 min (bands at 52 k-points) on 16 vCPUs (AMD EPYC).", "s-dftd3, D3 dispersion energies at several volumes (28 atoms): 2 s on 4 vCPUs (AMD EPYC).", "Together these used 3.5 vCPU-hours."]}}